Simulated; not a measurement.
{"formula": "Fe3Pt4Ag", "space_group": "P4/mmm", "property": "plasma frequency and Fermi velocity", "method": {"name": "r²SCAN", "program": "The DFT code and BoltzTraP2 26.3.1", "known_error": "In our tests on 28 metals, its plasma frequencies missed the measured ones by 13% in the median and were mostly too high, most of all in the magnets Fe and FeSn, at 1.7 and 2.6 times the measured."}, "notes": ["BoltzTraP2 interpolated the bands from 432 irreducible k-points. The sums over the Fermi surface are at 300 K, without spin–orbit coupling. The plasma frequency is Drude's, unscreened. All electrons are taken to have one mean free path λ, which isn't calculated. Correlations that make electrons heavier are left out.", "These are the figures of the magnetic order that is given, and can change much with that order.", "The remaining notes are on the crystal's structure and ground state.", "r²SCAN puts the magnetic metals Cr, Fe and Co too low in energy beside many of their compounds, so one that has been made can seem unstable, most of all where that element is among its competing phases.", "r²SCAN can give a metal moments that are too large, or that the real one lacks, and can choose the wrong order."], "structure": {"cell": {"a": 2.761, "c": 15.198}, "sites": [["Fe", "1a", 0, 0, 0], ["Fe", "2g", 0, 0, 0.2423], ["Pt", "2h", 0.5, 0.5, 0.1206], ["Pt", "2h", 0.5, 0.5, 0.3587], ["Ag", "1b", 0, 0, 0.5]], "relaxed_in": "r²SCAN", "starting_structure": "a calculated one, made by putting other elements into a structure from the Materials Project or the Crystallography Open Database and relaxing it with the learned potential PET-OMat"}, "values": {"plasma_frequency_eV": 6.46, "rms_fermi_velocity_1e5_m_per_s": 6.16, "resistivity_times_mean_free_path_1e-16_ohm_m2": 8.75, "lowest_plasma_frequency_eV": 5.19, "highest_plasma_frequency_eV": 7.01, "resistivity_times_mean_free_path_along_best_axis_1e-16_ohm_m2": 7.02, "resistivity_times_mean_free_path_along_worst_axis_1e-16_ohm_m2": 17.3, "spin_polarisation_of_current_percent": 38}, "ground_state": {"method": "r²SCAN", "program": "dft", "energy_above_hull_meV_per_atom": 13, "magnetic_order": "ferromagnetic"}, "notes_on_the_results": {"notes": ["The plasma frequency is 7.01 eV in the ab plane and 5.19 along c, with a root mean square of 6.46.", "The resistivity times λ is 7.02 × 10⁻¹⁶ Ω m² in the ab plane and 17.3 along c, with a harmonic mean of 8.75.", "The mean plasma frequency is 5.36 eV for the majority spin and 3.60 eV for the minority spin, which add in squares. In these sums the two spins have 0.15 and 0.46 states per eV and atom, with root-mean-square velocities of 10.4 and 3.94 × 10⁵ m/s. With one relaxation time, the current's spin polarisation is 38%, in favour of the majority spin."]}, "run_times": {"this_property": ["r²SCAN single point with band energies, 5 runs (8 atoms, 784 k-points, spin-polarised): from 18 s (bands at 84 k-points) to 30 s (bands at 432 k-points) on 16 vCPUs (AMD EPYC), summing to 2.0 min.", "BoltzTraP2, band interpolation and Boltzmann transport, 3 runs (8 atoms, 24 bands): from 33 s (432 irreducible k-points) to 40 s (180 irreducible k-points) on 4 vCPUs (AMD EPYC), summing to 1.9 min.", "Together these used 39 vCPU-minutes."]}}